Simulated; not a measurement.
{"formula": "Ca2Pd2In", "space_group": "C2/c", "property": "Seebeck coefficient against doping and temperature", "of": {"carriers": "electrons"}, "method": {"name": "Boltzmann equation at a constant relaxation time, on r²SCAN's bands with spin–orbit coupling", "program": "The DFT code and BoltzTraP2 26.3.1", "known_error": "In our tests on six undoped semimetals at 300 K, it had the wrong sign in four, and missed the measured coefficients by 9 to 177 μV/K. In later tests with the DFT code on ScAs and WSi₂, whose bands overlap by over 1 eV, it had the right signs, and missed their small coefficients by up to 7 μV/K. Our only test on a doped crystal whose bands overlap by over 0.1 eV in r²SCAN was Cu₃SbSe₄, which is really a semiconductor, and there it missed measured coefficients by up to 340 μV/K."}, "notes": ["Each mass is that of one parabolic band with as many electrons and the same conductivity or Seebeck coefficient. Those are of the electrons alone, and count the undoped crystal's own among them.", "The values without an axis are for grains of all orientations side by side. In so low a symmetry the axes are the conductivity's principal ones, which are found anew at each doping and temperature.", "While one sign of carrier conducts, the coefficient depends on how the relaxation time changes with energy, and not on its length. The second set of values has scattering in proportion to the density of states, which in doped crystals missed measurements by more, nearly always falling short, and sometimes had the wrong sign. Among undoped semimetals it had the measured sign in CoSi, NbP, NbAs, TaAs and ScAs, but on r²SCAN's bands not in Fe₂VAl.", "Doping only moves the Fermi level in the static crystal's bands, which is crude at 10²¹ per cm³. Phonon drag and polarons are left out, and whether the crystal can be so doped or so heated isn't calculated."], "caution": "Some of these results are doubtful; see the notes after them.", "values": {"seebeck_coefficient_microvolt_per_K": null}, "structure": {"cell": {"a": 10.15, "b": 5.73, "c": 8.159, "beta": 104.76}, "sites": [["Ca", "8f", 0.1489, 0.1472, 0.1494], ["Pd", "8f", 0.1337, 0.362, 0.5028], ["In", "4e", 0, 0.652, 0.25]], "relaxed_in": "r²SCAN", "starting_structure": "a calculated one from the Materials Project"}, "ground_state": {"method": "r²SCAN", "program": "dft", "energy_above_hull_meV_per_atom": 0, "magnetic_order": "none"}, "notes_on_the_results": {"notes": ["The interpolation misses further points by about 17 meV, which is more than our check allows. So the figures are only a guide, and aren't counted as this crystal's values.", "The undoped crystal's own electrons and holes change the coefficient by 10 μV/K or more up to 10²⁰ per cm³ at 300 K, up to 10²¹ at 600 K and up to 10²¹ at 900 K, and the second set's often at heavier doping and lower temperature too. Those values, of which some even have their sign reversed, hang on the overlap, and on giving electrons and holes the same relaxation time.", "The bands have an overlap of 0.86 eV, against an overlap of 0.76 eV without spin–orbit coupling. A narrow gap or an overlap can change much with the method, and these results with it.", "Within 0.3 eV of their bottom, the conduction bands have minima at a point near k = (0.64, 0.44, −0.02) (4 valleys) and at a point near k = (0.85, 0.32, 0.02) (4 valleys, 0.09 eV higher). Here k is in the reciprocal axes of the conventional cell. Valleys with a barrier of under 15 meV between them count as one.", "BoltzTraP2 interpolated the bands from 716 k-points that symmetry leaves distinct, and misses further points in and around the overlap by about 17 meV.", "If the real crystal has a gap, even HSE06 may leave it too narrow or closed, since the structure was relaxed without one, which can move the bonds that set it.", "The undoped values hang on the overlap, and the coefficient above all on the assumption that electrons and holes have the same relaxation time. At 300, 600 and 900 K the two sets disagree even in its sign, so the bands alone don't settle it.", "The highest power factor is sought among the dopings of 10¹⁷ to 10²¹ per cm³ that give the coefficient the carriers' own sign, and leave the Fermi level within 0.5 eV of the overlap. At 300, 600 and 900 K it is still rising at one of those limits. At 300, 600 and 900 K its coefficient is under 100 μV/K in size, so the carriers' own conduction of heat would leave a poor thermoelectric."]}, "run_times": {"this_property": ["r²SCAN+SOC single point with band energies, 6 runs (10 atoms, 240 k-points): from 40 s (bands at 57 k-points) to 78 s (bands at 149 k-points) on 16 vCPUs (AMD EPYC), summing to 5.8 min.", "BoltzTraP2, band interpolation and Boltzmann transport (10 atoms, 11 bands, 716 irreducible k-points): 32 s on 4 vCPUs (AMD EPYC).", "BoltzTraP2, band interpolation and search for valleys (10 atoms, 11 bands, 716 irreducible k-points): 26 s on 4 vCPUs (AMD EPYC).", "Together these used 96 vCPU-minutes."]}}